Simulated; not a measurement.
{"series": "Capture at the (-1/-2) level of interstitials in monoclinic ZrO₂", "what_changes": "the atom that is put in", "about": "These values are gathered from the members' own records, and the series may have further members that aren't given here. A pair of members is compared in the methods that have both. The methods disagree on it if two put it in opposite orders, each by more than any stated margin, and it's otherwise too close to tell if one is within that margin. Signs are counted likewise. A percentage is null where the mean size is within the margin. Agreement between methods doesn't show that they're right.", "quantities": [{"quantity": "the level above the valence band, in eV", "methods_and_checks": ["DFT, in supercells of 120 to 224 sites, with the screened hybrid HSE06, r²SCAN with 1/ε∞ of exact exchange (DD-r²SCAN), the middle-range hybrid HISS and plain r²SCAN. Each has its own band edges and its own curves, along the line between the two charges' minima. A small v is a vacancy. HSE06's levels passed their lab check, missing 55 measured ones, mostly in Si, Ge and GaN, by 0.13 eV on average (10% of the gap), while HISS's and r²SCAN's failed it. HSE06's differences within a host missed by 0.14 eV, nearly their own mean size, its only three in oxides were about 0.4 eV too shallow, and no gate oxide or silicon nitride was checked."], "members": [{"member": "N_i", "note": "-2 is never the stable charge. Its own record has further notes.", "HSE06": 4.59, "DD-r²SCAN": 4.8, "HISS": 5.19, "r²SCAN": 3.59}, {"member": "O_i", "note": "-1 is never the stable charge.", "HSE06": 2.07, "DD-r²SCAN": 2.45, "HISS": 2.59, "r²SCAN": 1.33}], "agreement": {"margin": 0.03, "all methods": {"on_each_member's_sign": {"agree": 2, "disagree": 0}, "on_each_pair's_order": {"agree": 1, "disagree": 0}}, "DD-r²SCAN against HSE06": {"on_each_member's_sign": {"agree": 2, "disagree": 0}, "on_each_pair's_order": {"agree": 1, "disagree": 0}, "mean_difference": 0.295, "mean_absolute_difference_as_percent_of_the_mean_size": 8.9, "mean_absolute_difference_in_changes_between_members_as_percent_of_their_mean_size": 6.7}, "HISS against HSE06": {"on_each_member's_sign": {"agree": 2, "disagree": 0}, "on_each_pair's_order": {"agree": 1, "disagree": 0}, "mean_difference": 0.56, "mean_absolute_difference_as_percent_of_the_mean_size": 16.8, "mean_absolute_difference_in_changes_between_members_as_percent_of_their_mean_size": 3.2}, "r²SCAN against HSE06": {"on_each_member's_sign": {"agree": 2, "disagree": 0}, "on_each_pair's_order": {"agree": 1, "disagree": 0}, "mean_absolute_difference_as_percent_of_the_mean_size": 26.1, "mean_absolute_difference_in_changes_between_members_as_percent_of_their_mean_size": 10.3}}}, {"quantity": "the mean of the two charges' relaxation energies, in eV", "methods_and_checks": ["DFT, in supercells of 120 to 224 sites, with the screened hybrid HSE06, r²SCAN with 1/ε∞ of exact exchange (DD-r²SCAN), the middle-range hybrid HISS and plain r²SCAN. Each has its own band edges and its own curves, along the line between the two charges' minima. A small v is a vacancy. These missed their lab check: 20 in HSE06, mostly in GaN, were too large by 0.17 eV on average (53% of their mean), as an offset and not a factor, though changes within a host were good to 28%."], "members": [{"member": "N_i", "note": "-2 is never the stable charge. Its own record has further notes. HSE06's, DD-r²SCAN's, HISS's and r²SCAN's rest on an extended curve.", "DD-r²SCAN": 3.3, "HISS": 3.58}, {"member": "O_i", "note": "-1 is never the stable charge. r²SCAN's rests on an extended curve.", "HSE06": 1.71, "DD-r²SCAN": 1.75, "HISS": 1.86, "r²SCAN": 1.5}]}, {"quantity": "the classical barrier to capturing an electron, in eV, where the level is in the gap and the curves give one under 2.5", "methods_and_checks": ["DFT, in supercells of 120 to 224 sites, with the screened hybrid HSE06, r²SCAN with 1/ε∞ of exact exchange (DD-r²SCAN), the middle-range hybrid HISS and plain r²SCAN. Each has its own band edges and its own curves, along the line between the two charges' minima. A small v is a vacancy. These missed their lab check: half of 16 in HSE06 were 0.12 to 2.3 eV where the measured activation energy is under 0.09, so a high one doesn't show that the real capture is slow."], "members": [{"member": "N_i", "note": "-2 is never the stable charge. Its own record has further notes. HSE06's, DD-r²SCAN's, HISS's and r²SCAN's rest on an extended curve."}, {"member": "O_i", "note": "-1 is never the stable charge."}]}, {"quantity": "the classical barrier to capturing a hole, in eV, where the level is in the gap and the curves give one under 2.5", "methods_and_checks": ["DFT, in supercells of 120 to 224 sites, with the screened hybrid HSE06, r²SCAN with 1/ε∞ of exact exchange (DD-r²SCAN), the middle-range hybrid HISS and plain r²SCAN. Each has its own band edges and its own curves, along the line between the two charges' minima. A small v is a vacancy. These missed their lab check: half of 16 in HSE06 were 0.12 to 2.3 eV where the measured activation energy is under 0.09, so a high one doesn't show that the real capture is slow."], "members": [{"member": "N_i", "note": "-2 is never the stable charge. Its own record has further notes."}, {"member": "O_i", "note": "-1 is never the stable charge. HSE06's, DD-r²SCAN's, HISS's and r²SCAN's rest on an extended curve.", "HSE06": 0.07, "r²SCAN": 0.0}]}]}